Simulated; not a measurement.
{"formula": "Cr2Pd9Zn", "space_group": "P4/mmm", "property": "electric field gradients and quadrupole couplings", "method": {"name": "r²SCAN", "program": "our DFT code", "known_error": "In our tests on 74 crystals, none a known magnet or with a U, 83 quadrupole couplings lay typically 10% from the measured ones, but small ones can be far off, and in four salts with nearly degenerate d orbitals Fe's Mössbauer splittings were mostly 1.6 to 3 times too large."}, "notes": ["The gradients are for atoms at rest. Vzz is the tensor's principal value of largest size. A coupling is the size of eQVzz/h, for the isotope's tabulated quadrupole moment Q (Stone, IAEA, INDC(NDS)-0833, 2021). A site's number counts its element's sites in the structure's order.", "The gradients are those of the magnetic state, whose order, uneven filling of the orbitals or slight distortion can give a site a gradient or an asymmetry that the structure's symmetry forbids. Where it makes a site's atoms differ, the largest is given. An NQR line leaves out the hyperfine field of that order, which would split it.", "The remaining notes are on the crystal's structure and ground state.", "r²SCAN puts the magnetic metals Cr, Fe and Co too low in energy beside many of their compounds, so one that has been made can seem unstable, most of all where that element is among its competing phases.", "r²SCAN can give a metal moments that are too large, or that the real one lacks, and can choose the wrong order."], "caution": "Some of these results are doubtful; see the notes after them.", "structure": {"cell": {"a": 3.885, "c": 11.661}, "sites": [["Cr", "2g", 0, 0, 0.3318], ["Pd", "1c", 0.5, 0.5, 0], ["Pd", "2e", 0, 0.5, 0.5], ["Pd", "2h", 0.5, 0.5, 0.3332], ["Pd", "4i", 0, 0.5, 0.1659], ["Zn", "1a", 0, 0, 0]], "relaxed_in": "r²SCAN", "starting_structure": "a calculated one from the Alexandria database"}, "values": {"sites": {"Cr": {"Vzz_1e21_V_per_m2": 0.38, "asymmetry": 0.0, "isotope": "53Cr", "quadrupole_coupling_size_MHz": 1.38, "highest_NQR_line_MHz": 0.692}, "Pd1": {"Vzz_1e21_V_per_m2": -1.84, "asymmetry": 0.0, "isotope": "105Pd", "quadrupole_coupling_size_MHz": 29.3, "highest_NQR_line_MHz": 8.79}, "Pd2": {"Vzz_1e21_V_per_m2": -3.4, "asymmetry": 0.15, "isotope": "105Pd", "quadrupole_coupling_size_MHz": 54.3, "highest_NQR_line_MHz": 16.2}, "Pd3": {"Vzz_1e21_V_per_m2": -4.04, "asymmetry": 0.0, "isotope": "105Pd", "quadrupole_coupling_size_MHz": 64.4, "highest_NQR_line_MHz": 19.3}, "Pd4": {"Vzz_1e21_V_per_m2": -2.7, "asymmetry": 0.3, "isotope": "105Pd", "quadrupole_coupling_size_MHz": 43.1, "highest_NQR_line_MHz": 12.7}, "Zn": {"Vzz_1e21_V_per_m2": 0.16, "asymmetry": 0.0, "Vzz_axis": "along c", "isotope": "67Zn", "quadrupole_coupling_size_MHz": 0.467, "highest_NQR_line_MHz": 0.14}}}, "ground_state": {"method": "r²SCAN", "program": "our DFT code", "energy_above_hull_meV_per_atom": 11, "magnetic_order": "antiferromagnetic"}, "notes_on_the_results": {"notes": ["The gradient at Pd1, Pd2, Pd3 and Pd4 is what is left of large parts that cancel. In our repeats of gradients over 0.3 × 10²¹ V/m² that passed our other checks, our DFT code's and VASP's sizes differed by over a quarter at 3 of 36 sites of Pd and 12 of 55 of Pt.", "At Cr, Pd1, Pd2, Pd3 and Pd4, a coarser mesh of k-points may change the gradient by up to a quarter, or by 0.04 × 10²¹ V/m² where it is small."]}, "run_times": {"this_property": ["Our DFT code, r²SCAN single point with electric field gradients, 2 runs (24 atoms, spin-polarised): 38 s (243 k-points) and 1.8 min (512 k-points) on 16 vCPUs (AMD EPYC)."]}}